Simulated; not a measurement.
{"formula": "Li5ReO6", "space_group": "C2/m", "property": "large polarons", "method": {"name": "r²SCAN, by Fröhlich's model and Feynman's solution of it, from the band masses, the Born charges and the vibrations at Γ", "program": "dft", "known_error": "In our tests on six simple semiconductors and halides, the electrons' coupling lay within 20% of the value that follows from measurements in five (listed by Devreese, arXiv:cond-mat/0004497) and was half of it in CuCl (whose measured phonon we took from memory), and holes, edges of d or f bands and compounds of Pb, Bi or Po weren't tested."}, "notes": ["Spin–orbit coupling is left out. Where an edge is made of the levels of Re, other than s levels, it can change that carrier's mass severalfold, and the other values change with the mass.", "Masses are in electron masses, at the polar phonons' energy from each band edge, and α is the Fröhlich coupling. The model leaves out short-range forces, which can trap a carrier whatever its α.", "Here k is in the reciprocal vectors of the cell that is given.", "The remaining notes are on the crystal's structure and ground state.", "The gap in r²SCAN is typically 20 to 30% too narrow, by our tests."], "values": {"electron_frohlich_coupling": 3.43, "electron_polaron_binding_meV": 290, "electron_polaron_mass_m_e": 4.4, "hole_frohlich_coupling": null, "hole_polaron_binding_meV": null, "hole_polaron_mass_m_e": null, "mean_longitudinal_polar_phonon_meV": 81}, "structure": {"cell": {"a": 5.029, "b": 8.676, "c": 4.997, "beta": 110.03}, "sites": [["Li", "2a", 0, 0, 0], ["Li", "4g", 0, 0.3233, 0], ["Li", "4h", 0, 0.1663, 0.5], ["Re", "2d", 0, 0.5, 0.5], ["O", "4i", 0.2717, 0, 0.7266], ["O", "8j", 0.2304, 0.3468, 0.734]], "relaxed_in": "r²SCAN", "starting_structure": "a measured one from the Crystallography Open Database"}, "ground_state": {"method": "r²SCAN", "program": "dft", "energy_above_hull_meV_per_atom": 0, "magnetic_order": "none"}, "notes_on_the_results": {"notes": ["ε∞ is 4.13 and ε₀ is 20.3, and 1/ε∞ − 1/ε₀, as a mean over directions, is 0.193. The longitudinal polar modes that screen most lie between 59 and 99 meV.", "Electrons, at the zone-boundary point k = (0.5, 0.5, −0.5): the conductivity mass is 2.0, and α uses ⟨√m⟩² = 1.8. Summed over the polar modes, α is 3.43, and with a mean phonon of 81 meV the length √(ħ/2mω) is 5.1 Å. The polaron is bound by 290 meV, and its mass is 4.4. So heavy a carrier, with so short a length, may really be a small polaron, which this model doesn't describe. Another valley at the zone-boundary point k = (0, 1, 0), 0.10 eV further from the gap, is left out.", "Holes, at the zone-boundary point k = (0, 1, 0): the conductivity mass is 2.7, and α uses ⟨√m⟩² = 2.6. Summed over the polar modes, α is 4.18, and with a mean phonon of 80 meV the length √(ħ/2mω) is 4.3 Å. The polaron is bound by 354 meV, and its mass is 10. With the band's anisotropy, the coupling adds to the polaron's mass, to first order, as α = 5.34 would in a round band. By direction and band, the masses run from about 1.1 to 14 or more, so one mass stands for them only roughly. So heavy a carrier, with so short a length, may really be a small polaron, which this model doesn't describe. The conductivity mass and the polaron's mass are unsure, since they depend on how the band is interpolated and averaged between the calculated directions. The band is no ellipsoid, and by a rough estimate its warping could change the polaron's mass by over a fifth. None of these numbers for the holes counts as a value, since in r²SCAN another valley at a point near k = (0.62, 0, −0.58), or a flat stretch of the band, lies within 0.05 eV of their edge, and the model leaves that out.", "Each band within 0.12 eV of an edge is calculated out to 0.4 Å⁻¹ from it, and interpolated smoothly between the calculated directions. The conductivity mass is from the carriers' mean squared speed in those bands, by Boltzmann's weights. Their kT is set to two fifths of the phonons' energy, so that a parabolic band's current would be carried at that energy.", "For the coupling and the range of masses, a band is taken as a parabola in each direction, which understates α and the polaron's mass where it flattens further out. Where it doesn't reach the phonons' energy, the parabola is fitted where it comes nearest to that, and is rough. In the coupling, a split-off band counts by its Boltzmann factor at 300 K, or is left out if it's over 0.04 eV away and flat in some direction. A polaron's mass is the conductivity mass times the factor that Feynman's whole solution gives for the ellipsoid that best fits its band."]}, "run_times": {"this_property": ["r²SCAN DFPT Γ-point phonons, permittivity and Born charges with their ground state (12 atoms, 135 k-points, further k-points of its own for the field's response): 17 s on 16 vCPUs (AMD EPYC).", "r²SCAN single point with band energies (12 atoms, 100 k-points, bands at 189 k-points): 7 s on 16 vCPUs (Intel Xeon).", "r²SCAN single point with band energies, 6 runs (12 atoms, 100 k-points): from 5 s (bands at 5 k-points) to 19 s (bands at 105 k-points) on 4 vCPUs (Intel Xeon), summing to 65 s.", "Together these used 11 vCPU-minutes."]}}